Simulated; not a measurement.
{"formula": "Cu4In3AlSe8", "space_group": "P1", "property": "Seebeck coefficient against doping and temperature", "of": {"carriers": "electrons"}, "method": {"name": "Boltzmann equation at a constant relaxation time, on r²SCAN's bands with spin–orbit coupling", "program": "The DFT code and BoltzTraP2 26.3.1", "known_error": "In our tests on 18 doped crystals with gaps under 1 eV in r²SCAN, it missed 76 measured coefficients by 24 μV/K in the median, and nine in ten by under 100. Our checks add no k-points between the lines that a note describes, so a value can occasionally be off by several times what they show, above all where many bands cross near an edge, as in a supercell."}, "notes": ["The undoped values hang on the gap, and the coefficient above all on the assumption that electrons and holes have the same relaxation time. At 300 K they hold only for a perfect crystal, since a real one's defects can outnumber so few carriers.", "Each mass is that of one parabolic band with as many electrons and the same conductivity or Seebeck coefficient. Those are of the electrons alone, and count the undoped crystal's own among them.", "The values without an axis are for grains of all orientations side by side. In so low a symmetry the axes are the conductivity's principal ones, which are found anew at each doping and temperature.", "While one sign of carrier conducts, the coefficient depends on how the relaxation time changes with energy, and not on its length. The second set of values has scattering in proportion to the density of states, which in doped crystals missed measurements by more, nearly always falling short, and sometimes had the wrong sign.", "The highest power factor is sought among the dopings of 10¹⁷ to 10²¹ per cm³ that give the coefficient the carriers' own sign, and leave the Fermi level within 0.5 eV of the gap.", "Doping only moves the Fermi level in the static crystal's bands, which is crude at 10²¹ per cm³. Phonon drag and polarons are left out, and whether the crystal can be so doped or so heated isn't calculated.", "The remaining notes are on the crystal's structure and ground state.", "r²SCAN puts Cu's and Ag's filled d levels too high, so such a compound's gap is typically 0.6 to 1.1 eV too narrow, and can close."], "caution": "Some of these results are doubtful; see the notes after them.", "structure": {"cell": {"a": 5.749, "b": 7.049, "c": 10.761, "alpha": 90.12, "beta": 74.51, "gamma": 65.94}, "sites": [["Cu", "1a", 0, 0, 0], ["Cu", "1a", 0.1216, 0.1317, 0.6359], ["Cu", "1a", 0.4911, 0.5154, 0.5113], ["Cu", "1a", 0.6203, 0.6337, 0.1257], ["In", "1a", 0.2436, 0.2579, 0.2559], ["In", "1a", 0.3764, 0.3822, 0.8757], ["In", "1a", 0.8658, 0.8826, 0.3855], ["Al", "1a", 0.7485, 0.7571, 0.7556], ["Se", "1a", 0.0646, 0.8212, 0.5824], ["Se", "1a", 0.192, 0.929, 0.1792], ["Se", "1a", 0.3131, 0.0494, 0.815], ["Se", "1a", 0.4141, 0.2142, 0.461], ["Se", "1a", 0.5906, 0.3169, 0.0656], ["Se", "1a", 0.7085, 0.4501, 0.6821], ["Se", "1a", 0.7719, 0.5723, 0.317], ["Se", "1a", 0.912, 0.7076, 0.9435]], "relaxed_in": "r²SCAN", "starting_structure": "a calculated one from the Materials Project"}, "values": {"net_doping_per_cm3": [1e+18, 1e+19, 1e+20, 1e+21], "seebeck_coefficient_microvolt_per_K": {"300 K": [-159, -55, null, null], "600 K": [-209, -108, null, null], "900 K": [-146, -142, null, null]}, "seebeck_coefficient_with_scattering_by_density_of_states_microvolt_per_K": {"300 K": [-100, -13, null, null], "600 K": [-155, -39, null, null], "900 K": [-119, -66, null, null]}, "seebeck_coefficient_by_axis_microvolt_per_K": {"best conducting": {"300 K": [-160, -56, null, null], "600 K": [-209, -109, null, null], "900 K": [-145, -142, null, null]}, "second": {"300 K": [-160, -56, null, null], "600 K": [-212, -109, null, null], "900 K": [-155, -143, null, null]}, "third": {"300 K": [-158, -55, null, null], "600 K": [-205, -107, null, null], "900 K": [-139, -139, null, null]}}, "conductivity_over_relaxation_time_1e18_per_ohm_m_s": {"300 K": [0.35, 2.4, null, null], "600 K": [0.39, 2.2, null, null], "900 K": [1.1, 2.2, null, null]}, "conductivity_over_relaxation_time_by_axis_1e18_per_ohm_m_s": {"best conducting": {"300 K": [0.35, 2.4, null, null], "600 K": [0.4, 2.2, null, null], "900 K": [1.1, 2.2, null, null]}, "second": {"300 K": [0.35, 2.4, null, null], "600 K": [0.39, 2.2, null, null], "900 K": [1.1, 2.2, null, null]}, "third": {"300 K": [0.34, 2.3, null, null], "600 K": [0.39, 2.1, null, null], "900 K": [1.1, 2.1, null, null]}}, "undoped_seebeck_coefficient_microvolt_per_K": {"300 K": -418, "600 K": -201, "900 K": -140}, "undoped_seebeck_coefficient_with_scattering_by_density_of_states_microvolt_per_K": {"300 K": -457, "600 K": -201, "900 K": -126}, "undoped_seebeck_coefficient_by_axis_microvolt_per_K": {"best conducting": {"300 K": -406, "600 K": -200, "900 K": -138}, "second": {"300 K": -425, "600 K": -209, "900 K": -149}, "third": {"300 K": -423, "600 K": -195, "900 K": -132}}, "undoped_conductivity_over_relaxation_time_1e18_per_ohm_m_s": {"300 K": 0.0046, "600 K": 0.23, "900 K": 1.0}, "undoped_conductivity_over_relaxation_time_by_axis_1e18_per_ohm_m_s": {"best conducting": {"300 K": 0.0047, "600 K": 0.24, "900 K": 1.0}, "second": {"300 K": 0.0046, "600 K": 0.23, "900 K": 1.0}, "third": {"300 K": 0.0046, "600 K": 0.23, "900 K": 0.99}}, "undoped_carriers_of_each_sign_per_cm3": {"300 K": 1.1e+16, "600 K": 7.4e+17, "900 K": 4.2e+18}, "fermi_level_above_the_conduction_band_bottom_eV": {"300 K": [0.04, 0.19, null, null], "600 K": [0.01, 0.17, null, null], "900 K": [0.05, 0.15, null, null]}, "conductivity_mass_in_electron_masses": {"300 K": [0.081, 0.12, null, null], "600 K": [0.1, 0.13, null, null], "900 K": [0.13, 0.15, null, null]}, "seebeck_mass_in_electron_masses": {"300 K": [0.067, 0.087, null, null], "600 K": [0.077, 0.092, null, null], "900 K": [0.093, 0.1, null, null]}, "highest_power_factor_over_relaxation_time_1e10_W_per_m_K2_s": {"300 K": 0.9, "600 K": 2.6, "900 K": 4.9}, "doping_at_that_power_factor_per_cm3": {"300 K": 2e+18, "600 K": 8e+18, "900 K": 3e+19}, "seebeck_coefficient_at_that_power_factor_microvolt_per_K": {"300 K": -131, "600 K": -117, "900 K": -100}, "gap_of_these_bands_eV": 0.29}, "ground_state": {"method": "r²SCAN", "program": "dft", "energy_above_hull_meV_per_atom": 3, "magnetic_order": "none"}, "notes_on_the_results": {"notes": ["The undoped crystal's own electrons and holes change the coefficient by 10 μV/K or more up to 10¹⁸ per cm³ at 600 K and up to 10¹⁹ at 900 K, and the second set's often at heavier doping and lower temperature too. Those values hang on the gap, and on giving electrons and holes the same relaxation time. r²SCAN usually makes a gap too narrow. HSE06 gives these bands a gap of 1.01 eV.", "The bands have a gap of 0.29 eV, against a gap of 0.32 eV without spin–orbit coupling.", "Within 0.3 eV of their bottom, the conduction bands have minima at Γ (one valley).", "The sums count the calculated bands' states within 1.2 eV of the band edges, with BoltzTraP2's limit on the Fermi function's argument (fd._FD_XMAX) set to 60. For the second set, our script finds the mean squared velocity at each energy in bins of 0.005 meV, on up to eight randomly shifted k-meshes.", "BoltzTraP2 interpolated the bands from 1,940 k-points that symmetry leaves distinct, and misses further points near the edges by about 1 meV. The crystal's lattice planes lie up to 10.3 Å apart, so each k-point near a band edge was put on a line of 16 across the zone, at right angles to those planes. As a check, the sums were repeated with lines of half as many, and with a Fourier series that is smoother from one line to the next, and on a coarser mesh of the interpolated bands, each time with other random shifts. That changes the given tables of Seebeck coefficients and conductivities by 3% or less, with a coefficient's size taken as at least 86 μV/K and at most 500.", "A null Seebeck coefficient at one doping is where the Fermi level would lie over 0.5 eV beyond the gap, which wasn't calculated."]}, "run_times": {"this_property": ["r²SCAN+SOC single point with band energies, 5 runs (16 atoms, 60 k-points): from 94 s (bands at 32 k-points) to 3.9 min (bands at 91 k-points) on 16 vCPUs (Intel Xeon), summing to 15 min.", "r²SCAN+SOC single point with band energies, 10 runs (16 atoms, 60 k-points): from 3.3 min to 16 min (both of those: bands at 164 k-points) on 16 vCPUs (Intel Xeon), summing to 88 min.", "BoltzTraP2, band interpolation and Boltzmann transport, 3 runs (16 atoms, 20 bands): from 1.8 min (1,080 irreducible k-points) to 3.6 min (1,940 irreducible k-points) on 16 vCPUs (AMD EPYC), summing to 8.9 min.", "BoltzTraP2, band interpolation and Boltzmann transport (16 atoms, 20 bands, 1,940 irreducible k-points): 82 s on 4 vCPUs (Intel Xeon).", "BoltzTraP2, band interpolation and search for valleys (16 atoms, 20 bands, 307 irreducible k-points): 25 s on 4 vCPUs (AMD EPYC).", "Together these used 30 vCPU-hours."]}}